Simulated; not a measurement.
{"formula": "Nb6NiRu", "space_group": "Pm-3", "property": "plasma frequency and Fermi velocity", "method": {"name": "r²SCAN", "program": "The DFT code and BoltzTraP2 26.3.1", "known_error": "In our tests on 28 metals, its plasma frequencies missed the measured ones by 13% in the median and were mostly too high, most of all in the magnets Fe and FeSn, at 1.7 and 2.6 times the measured."}, "notes": ["BoltzTraP2 interpolated the bands from 238 irreducible k-points. The sums over the Fermi surface are at 300 K, without spin–orbit coupling. The plasma frequency is Drude's, unscreened. All electrons are taken to have one mean free path λ, which isn't calculated. Correlations that make electrons heavier are left out.", "These are the figures of the magnetic order that is given, and can change much with that order."], "caution": "The crystal's structure or ground state is in some doubt; see the notes after the results.", "structure": {"cell": {"a": 5.109}, "sites": [["Nb", "6f", 0.2506, 0, 0.5], ["Ni", "1a", 0, 0, 0], ["Ru", "1b", 0.5, 0.5, 0.5]], "relaxed_in": "r²SCAN", "starting_structure": "a calculated one, made by putting other elements into a structure from the Materials Project or the Crystallography Open Database and relaxing it with the learned potential PET-OMat"}, "values": {"plasma_frequency_eV": 3.25, "rms_fermi_velocity_1e5_m_per_s": 2.8, "resistivity_times_mean_free_path_1e-16_ohm_m2": 14.6, "spin_polarisation_of_current_percent": -10}, "ground_state": {"method": "r²SCAN", "program": "dft", "energy_above_hull_meV_per_atom": 42, "magnetic_order": "ferromagnetic", "kind_of_order_is_decided_in_this_method": false}, "notes_on_the_results": {"notes": ["The mean plasma frequency is 2.18 eV for the majority spin and 2.41 eV for the minority spin, which add in squares. In these sums the two spins have 0.45 and 0.40 states per eV and atom, with root-mean-square velocities of 2.59 and 3.03 × 10⁵ m/s. With one relaxation time, the current's spin polarisation is 10%, in favour of the minority spin.", "The remaining notes are on the crystal's structure and ground state.", "The magnetic order is undecided, since the lowest states are too close to rank with confidence. DFT often gives a metal weak moments that the real one lacks, so this one's may not be real."]}, "run_times": {"this_property": ["r²SCAN single point with band energies, 5 runs (8 atoms, 686 k-points, spin-polarised): from 9 s (bands at 90 k-points) to 27 s (bands at 320 k-points) on 16 vCPUs (AMD EPYC), summing to 88 s.", "BoltzTraP2, band interpolation and Boltzmann transport, 3 runs (8 atoms): from 5 s (13 bands, 45 irreducible k-points) to 8 s (14 bands, 238 irreducible k-points) on 4 vCPUs (AMD EPYC), summing to 19 s.", "Together these used 25 vCPU-minutes."]}}